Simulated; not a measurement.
{"formula": "ScAl3", "space_group": "Pm-3m", "property": "dilute substitutional solute", "of": {"solute": "Au"}, "method": {"name": "r²SCAN supercell, relaxed in a fixed cell and corrected for its strain", "program": "dft", "known_error": "In pure non-magnetic metals, plain r²SCAN missed 22 measured heats of solution by 0.13 eV on average and up to 0.5, 32 changes of volume by 0.6 Å³ and up to 3.8, with transition metals' the worst, and 18 bindings with a vacancy by 0.07 eV and up to 0.2, and all three heats at saturation were 0.3 to 0.7 eV too high; no compound was checked."}, "notes": ["One atom of Au took the place of one of Al or Sc in a supercell of 48 atoms that repeats every 10.0 Å, and the atoms were relaxed in the fixed cell. Each of two unlike sites was calculated.", "No site between the atoms was calculated. Each relaxation kept its starting symmetry, so a lower form with less would have been missed. Zero-point motion and the entropy of vibrations are left out."], "caution": "The crystal's structure or ground state is in some doubt; see the notes after the results.", "structure": {"cell": {"a": 4.086}, "sites": [["Sc", "1a", 0, 0, 0], ["Al", "3c", 0, 0.5, 0.5]], "relaxed_in": "r²SCAN", "starting_structure": "a calculated one from the Materials Project"}, "values": {"replaces": "Al", "heat_of_solution_from_its_element_eV": -1.05, "chemical_potential_of_the_replaced_atom_for_that_heat_from_its_element_eV": -0.33, "heat_of_solution_at_saturation_eV": 0.05, "change_of_volume_Å3_per_solute_atom": 0.9, "strongest_binding_with_a_neighbouring_vacancy_that_is_not_rare_at_that_chemical_potential_eV": -0.09, "that_vacancy_is_of": "Al"}, "ground_state": {"method": "r²SCAN", "program": "dft", "energy_above_hull_meV_per_atom": 0, "magnetic_order": "none"}, "notes_on_the_results": {"notes": ["Its heat of solution on Al is −1.05 eV, counted from fcc Au (space group Fm-3m), so dissolving it gives off heat. That is for the growth of the host that favours the solute most, with a chemical potential, counted from the element at 0 K, of −0.33 eV for Al, in equilibrium with solid ScAl₂ from the Materials Project. It would be 0.71 eV on Sc, in the growth that favours each. So those differences aren't site preferences. In a growth in which the host is poorest in Al, the Au prefers the site of Al to that of Sc by 2.76 eV. In a growth in which the host is poorest in Sc, the Au prefers the site of Al to that of Sc by 1.43 eV. At saturation the heat on Al is 0.05 eV, with chemical potentials, counted from the elements at 0 K, of −1.00 eV for Au and −0.23 eV for Al, in equilibrium with solid AuAl₂ from the Materials Project and solid ScAuAl from the Materials Project. The higher that is, the less dissolves.", "Relaxing moves the nearest atoms: 4 Sc by 0.06 Å outwards on average; 8 Al by 0.04 Å inwards on average. By the cell's stress and the host's bulk modulus, each atom of Au would swell the crystal by 0.9 Å³, or 5% of a mean atom's volume. No moment was put on the solute.", "Its binding energy with a vacancy of Al at 2.89 Å is −0.09 eV, so they repel. There the Au, which is on Al, moves 0.03 Å away from the empty site. With other neighbours it is 0.10 eV for Sc at 2.89 Å. Each is counted from the solute and the vacancy in cells of their own, with every cell corrected for its strain. A lone vacancy takes 1.19 eV on Al and 1.53 eV on Sc, in the growth for which the heat of solution is given. A kind that takes over 0.3 eV more than the cheapest is rare, and its binding doesn't count.", "The remaining notes are on the crystal's structure and ground state.", "Learned potentials relaxed some other structures of this formula and put them higher, and DFT didn't calculate them, so one may still be lower."]}, "run_times": {"this_property": ["Choice of a supercell: 2 s on 16 vCPUs (Intel Xeon).", "r²SCAN single point, 3 runs (4 atoms, 2,304 k-points): 13 to 18 s each on 4 vCPUs (AMD EPYC), summing to 48 s.", "r²SCAN single point, 12 runs: from 20 s (48 atoms, 3×3×3 k-mesh, spin-polarised) to 2.1 min (47 atoms, 192 k-points) on 16 vCPUs (AMD EPYC), summing to 12 min.", "r²SCAN relaxation in a fixed cell, 12 runs (3×3×3 k-mesh): from 14 s (48 atoms, 3 steps) to 40 s (47 atoms, 5 steps) on 16 vCPUs (AMD EPYC), summing to 4.6 min.", "Together these used 4.5 vCPU-hours.", "Its runs, timed or not, include those on the perfect crystal, but not any shared ones behind its elements' energies and its competing phases."]}}